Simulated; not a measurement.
{"material": "I4/mmm Hf₃Te₂(001) on Cmcm ZrSi₂(010)", "family": "joints between two conductors", "design": {"substrate": "ZrSi2", "film": "Hf3Te2", "fit": 1}, "method": "One abrupt interface between two stoichiometric slabs in vacuum, at 0 K, with the film strained to the substrate. Indices are on the axes of each space group's standard setting. Each crystal was relaxed beforehand in r²SCAN+rVV10 in VASP. The learned potential PET-MAD ranked its faces and endings, and with D3 chose the arrangement, and but for magnetic metals and some other magnets set the film's thinning and inner displacements and each slab's far face, which DFT holds as they are. r²SCAN+rVV10 in our DFT code (PAW, 480 eV, dipole correction) relaxed up to 6 Å on each side of the interface, and the same atoms of each slab alone, for up to three pairs of endings. The values are those of the pair with the highest work of separation less the cost of its two cuts, which is the potential's less what the bare slabs gain in DFT.", "check_against_measurements": {"summary": "The works were compared with published values for 30 pairs. The 6 pairs of solid elements, whose values rest on estimated surface energies, were 0.27 J/m² off (root mean square), but the 24 of a metal on a carbide, nitride or boride, mostly measured as liquid drops and then raised by 28% (the median by which the solid metals' calculated surface energies exceed their liquids' measured surface tensions), were 1.3 J/m² too high on average, and their differences hardly beat predicting none (1.15 against 1.26 J/m²). The work functions of 41 faces, nearly all of elements, were 0.31 eV off, and 0.11 eV too low on average. Works between other compounds, and the distance, are unchecked. About a fifth of the library was added after this comparison: most of its magnets, ordered alloys and semimetals, every crystal of over 24 atoms, and those with Pr, Nd or a noble gas.", "properties": {"work of separation": {"bar": "missed, with an error in a change of 1.18 J/m², against a bar of 0.45 and 1.44 for predicting no change", "least_change_taken_as_resolved": "1.45 J/m²"}, "contact potential": {"bar": "missed, with an error in a change of 0.41 eV, against a bar of 0.30 and 0.82 for predicting no change", "least_change_taken_as_resolved": "0.45 eV"}}}, "warnings": ["Nothing tests how far the two crystals would react in time, or whether this interface could be grown. Other faces, endings or oxygen contents can give very different values."], "substrate": {"formula": "ZrSi2", "space_group": "Cmcm", "lattice_lengths_A": [3.682, 14.811, 3.664], "face": "(010)", "cells_in_the_ending": 1, "outer_planes_before_relaxing": "Zr, Si at 0.8 Å, Si at 2.3 Å", "on_the_relaxed_bare_face": "each element's outermost atom lies at a depth of 0.0 Å for Zr and 0.4 Å for Si", "bare_work_function_eV": 3.36}, "film": {"formula": "Hf3Te2", "space_group": "I4/mmm", "lattice_lengths_A": [3.68, 3.68, 18.276], "face": "(001)", "cells_in_the_ending": 1, "outer_planes_before_relaxing": "Te, Hf at 1.3 Å", "on_the_relaxed_bare_face": "each element's outermost atom lies at a depth of 0.0 Å for Te and 1.3 Å for Hf", "note": "The lattice lengths are the unstrained crystal's, and the bare levels the strained film's.", "bare_work_function_eV": 4.14}, "fit": "1 cell of Hf₃Te₂(001) on 1 of ZrSi₂(010), with [100] along [001], in 13.5 Å² and 22 atoms; the film is strained by +0.1% and −0.4% in the plane and +0.3% along its normal", "values": {"work_of_separation_J_per_m2": 1.84, "shortest_distance_across_A": 2.95, "contact_potential_eV": 0.79}, "standard_errors": {}, "definitions": {"work_of_separation_J_per_m2": "The energy to part the interface into two relaxed slabs, with the film still strained.", "shortest_distance_across_A": "The shortest distance between an atom of the substrate and one of the film.", "contact_potential_eV": "The film's work function less the substrate's, on the bare faces that join."}, "search": ["the learned potential PET-MAD, with D3's dispersion, relaxed 30 placings of 3 pairs of endings, and has a work of separation of 1.87 J/m² for this one", "ZrSi₂ ends, before relaxing and in one cell of its face, in Zr, Si at 0.8 Å, Si at 2.3 Å", "Hf₃Te₂ ends, before relaxing and in one cell of its face, in Te, Hf at 1.3 Å"], "other_endings": ["in the same DFT with ZrSi₂ ending in Si, Zr at 0.8 Å, Si₂ at 2.9 Å, which ranks 0.89 J/m² behind: contact potential −0.06 eV and work of separation 0.79 J/m², with a bare work function of 4.20 eV for ZrSi₂ and Te–Zr nearest across (its joined cell's furthest atom, of Si, moved 0.20 Å)", "in the same DFT with ZrSi₂ ending in Si₂, Zr at 2.1 Å, Si at 2.9 Å, which ranks 1.22 J/m² behind: contact potential −1.30 eV and work of separation 0.59 J/m², with a bare work function of 5.44 eV for ZrSi₂ and Te–Si nearest across (its joined cell's furthest atom, of Si, moved 0.08 Å)"], "bonding": "shortest distance across 2.95 Å (Te–Zr, the film's atom first); contacts within 1.17 times their covalent radii and 0.7 Å of both atoms' shortest: Te–Zr 14.8 per nm² at 2.95 Å", "structure": {"cell_A": [[3.664, 0.0, 0.0], [0.0, 3.682, 0.0], [0.0, 0.0, 43.2]], "symbols": "Si Si Zr Si Si Zr Si Si Zr Si Si Zr Te Hf Hf Hf Te Te Hf Hf Hf Te", "substrate_atoms": 12, "positions_from_the_learned_potential_A": [[0.91, 1.84, 6.58], [2.75, 0.0, 6.58], [2.75, 1.84, 8.75], [0.91, 3.68, 9.49], [2.75, 3.68, 11.05], [0.92, 1.84, 11.85], [0.92, 3.68, 13.98], [2.75, 1.84, 13.99], [2.75, 0.0, 16.11], [0.92, 1.84, 16.95], [2.75, 1.84, 18.49], [0.92, 3.68, 19.2], [0.92, 1.85, 36.62], [2.75, 0.01, 35.3], [0.92, 1.85, 33.61], [2.75, 0.01, 31.91], [0.92, 1.85, 30.59], [2.75, 0.01, 27.5], [0.92, 1.85, 26.18], [2.75, 0.01, 24.48], [0.92, 1.84, 22.83], [2.76, 0.0, 21.51]], "relaxed_positions_A": [[0.91, 1.84, 6.58], [2.75, 0.0, 6.58], [2.75, 1.84, 8.75], [0.91, 3.68, 9.49], [2.75, 3.68, 11.05], [0.92, 1.84, 11.85], [0.92, 3.68, 13.98], [2.75, 1.84, 13.99], [2.75, -0.0, 16.12], [0.92, 1.84, 17.0], [2.75, 1.84, 18.54], [0.92, 3.68, 19.22], [0.92, 1.84, 36.66], [2.75, -0.0, 35.34], [0.92, 1.84, 33.65], [2.75, 0.0, 31.95], [0.92, 1.84, 30.63], [2.75, 0.0, 27.54], [0.92, 1.84, 26.22], [2.75, 0.0, 24.52], [0.92, 1.84, 22.79], [2.75, 0.0, 21.53]], "largest_force_eV_per_A": 0.061}, "run_times": ["structure search with the learned potential PET-MAD and D3 (22 atoms): 61 s on 16 vCPUs (Intel Xeon).", "r²SCAN+rVV10 relaxation of a slab in our DFT code, 7 runs (10 to 22 atoms): 15 to 59 s each on 16 vCPUs (AMD EPYC).", "r²SCAN+rVV10 single point of a slab in our DFT code, 7 runs (10 to 22 atoms): 10 to 43 s each on 16 vCPUs (AMD EPYC, Intel Xeon)."]}